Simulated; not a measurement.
{"material": "amorphous Ba₀.₇Si₀.₃O₁.₃ on GaN", "family": "amorphous insulators on GaN and silicon carbide", "design": {"channel": "GaN", "host": "Ba", "guest": "Si", "share": 0.3, "nitrogen": 0}, "what": "one periodic stack of amorphous Ba₀.₇Si₀.₃O₁.₃ and GaN(0001), with two interfaces", "formula": "Ba31Ga120H18N120O66Si13", "method": "Quenched from the melt with the learned potential PET-MAD, and partly relaxed in r²SCAN with the channel's inner planes held. The barriers use this stack's line-up, HSE06 edges for the channel, and dielectric-dependent PBE0 edges for the vibrating glass. The channel is two mirrored halves, whose backs are capped with hydrogen and face each other across a gap.", "check_against_measurements": {"summary": "Barriers for holes were compared with 18 photoemission values from three groups, mostly of simple oxides on GaN. A change of insulator within one group's values was 0.63 eV off, against 1.03 eV for predicting no change, but among the metal oxides alone it was hardly better than predicting no change. Barriers for electrons failed the same check (1.6 eV off, no better than no change), and oxynitrides, the interface's own dipole and the other properties are unchecked.", "properties": {"barrier for holes": {"bar": "missed, with an error in a change of 0.63 eV, where 0.5 was allowed and predicting no change gives 1.03", "least_change_taken_as_resolved": "0.65 eV"}}, "failed": {"barrier for electrons": "an error in a change of 1.63 eV, against a bar of 0.50 and 1.60 for predicting no change"}}, "known_limit": "Against 12 measured cases on GaN and SiC, ten of this method's conduction edges were within about 0.8 eV, as often high as low. MgO's was about 3 eV too low, and that of an oxide of Al and Ti 1.5 eV too high. So a change in the barrier for electrons between insulators was no better than predicting none.", "caveats": ["By our own rule, a cell is partly crystallised if its cations' strongest Bragg peak is over half a perfect crystal's. Glassy ones have 0.15 to 0.4 of it, and some lie between.", "The hybrid's gaps of these glasses can miss those of real films by about 2 eV either way. Silica's is 9.9 eV against a measured 8.9 (Afanas'ev and Stesmans, 2000), and MgO's barriers on GaN are 2.3 eV for holes and 0.1 for electrons, against a measured 1.2 and 2.8 (Supardan and colleagues, 2019)."], "quench_ps": 13.8, "partly_crystallised": false, "strongest_bragg_peak_of_the_cations": 0.23, "barriers_ev": {"electrons": 2.329, "holes": -0.004}, "r2scan_gap_at_one_k_point_ev": 1.352, "largest_force_left_ev_angstrom": 0.385, "structure_from_learned_potential": {"lattice_angstrom": [[9.567, 5.524, 0.0], [-9.567, 5.524, 0.0], [0.0, 0.0, 51.235]], "sites_fractional": [["Ga", 1.0, 0.5012, 0.5466], ["Ga", 0.1688, 0.8365, 0.5478], ["Ga", 0.999, 0.002, 0.5469], ["Ga", 0.1655, 0.3342, 0.5461], ["Ga", 0.3336, 0.667, 0.5472], ["Ga", 0.3335, 0.1685, 0.5467], ["Ga", 0.4978, 0.5013, 0.5473], ["Ga", 0.668, 0.836, 0.5467], ["Ga", 0.4997, 0.0024, 0.5489], ["Ga", 0.6674, 0.336, 0.5472], ["Ga", 0.8342, 0.6678, 0.5484], ["Ga", 0.834, 0.1671, 0.5467], ["N", 0.1676, 0.6694, 0.5356], ["N", 0.3345, 0.0012, 0.5347], ["N", 0.1662, 0.167, 0.535], ["N", 0.3335, 0.5019, 0.5338], ["N", 0.4997, 0.8361, 0.536], ["N", 0.5008, 0.3359, 0.5354], ["N", 0.6673, 0.6673, 0.536], ["N", 0.8336, 0.0013, 0.5336], ["N", 0.6658, 0.1677, 0.5359], ["N", 0.8331, 0.5022, 0.5344], ["N", 0.0006, 0.8343, 0.536], ["N", 0.9986, 0.3344, 0.5347], ["Ga", 0.167, 0.6672, 0.497], ["Ga", 0.3337, 0.9999, 0.4969], ["Ga", 0.1666, 0.1665, 0.4967], ["Ga", 0.3336, 0.5004, 0.4964], ["Ga", 0.4999, 0.834, 0.4972], ["Ga", 0.5002, 0.3338, 0.4969], ["Ga", 0.667, 0.6665, 0.4972], ["Ga", 0.8335, 0.0002, 0.4963], ["Ga", 0.6662, 0.1665, 0.4972], ["Ga", 0.8332, 0.5004, 0.4967], ["Ga", 0.0, 0.8332, 0.4972], ["Ga", 0.9997, 0.3334, 0.4966], ["N", 0.0, 0.5, 0.4844], ["N", 0.1667, 0.8333, 0.4844], ["N", 0.0, 0.0, 0.4844], ["N", 0.1667, 0.3333, 0.4844], ["N", 0.3333, 0.6667, 0.4844], ["N", 0.3333, 0.1667, 0.4844], ["N", 0.5, 0.5, 0.4844], ["N", 0.6667, 0.8333, 0.4844], ["N", 0.5, 0.0, 0.4844], ["N", 0.6667, 0.3333, 0.4844], ["N", 0.8333, 0.6667, 0.4844], ["N", 0.8333, 0.1667, 0.4844], ["Ga", 0.0, 0.5, 0.4462], ["Ga", 0.1667, 0.8333, 0.4462], ["Ga", 0.0, 0.0, 0.4462], ["Ga", 0.1667, 0.3333, 0.4462], ["Ga", 0.3333, 0.6667, 0.4462], ["Ga", 0.3333, 0.1667, 0.4462], ["Ga", 0.5, 0.5, 0.4462], ["Ga", 0.6667, 0.8333, 0.4462], ["Ga", 0.5, 0.0, 0.4462], ["Ga", 0.6667, 0.3333, 0.4462], ["Ga", 0.8333, 0.6667, 0.4462], ["Ga", 0.8333, 0.1667, 0.4462], ["N", 0.1667, 0.6667, 0.4337], ["N", 0.3333, 1.0, 0.4337], ["N", 0.1667, 0.1667, 0.4337], ["N", 0.3333, 0.5, 0.4337], ["N", 0.5, 0.8333, 0.4337], ["N", 0.5, 0.3333, 0.4337], ["N", 0.6667, 0.6667, 0.4337], ["N", 0.8333, 1.0, 0.4337], ["N", 0.6667, 0.1667, 0.4337], ["N", 0.8333, 0.5, 0.4337], ["N", 0.0, 0.8333, 0.4337], ["N", 1.0, 0.3333, 0.4337], ["Ga", 0.1667, 0.6667, 0.3956], ["Ga", 0.3333, 1.0, 0.3956], ["Ga", 0.1667, 0.1667, 0.3956], ["Ga", 0.3333, 0.5, 0.3956], ["Ga", 0.5, 0.8333, 0.3956], ["Ga", 0.5, 0.3333, 0.3956], ["Ga", 0.6667, 0.6667, 0.3956], ["Ga", 0.8333, 1.0, 0.3956], ["Ga", 0.6667, 0.1667, 0.3956], ["Ga", 0.8333, 0.5, 0.3956], ["Ga", 0.0, 0.8333, 0.3956], ["Ga", 1.0, 0.3333, 0.3956], ["N", 0.0, 0.5, 0.3831], ["N", 0.1667, 0.8333, 0.3831], ["N", 0.0, 0.0, 0.3831], ["N", 0.1667, 0.3333, 0.3831], ["N", 0.3333, 0.6667, 0.3831], ["N", 0.3333, 0.1667, 0.3831], ["N", 0.5, 0.5, 0.3831], ["N", 0.6667, 0.8333, 0.3831], ["N", 0.5, 0.0, 0.3831], ["N", 0.6667, 0.3333, 0.3831], ["N", 0.8333, 0.6667, 0.3831], ["N", 0.8333, 0.1667, 0.3831], ["Ga", 0.0, 0.5, 0.3449], ["Ga", 0.1667, 0.8333, 0.3449], ["Ga", 0.0, 0.0, 0.3449], ["Ga", 0.1667, 0.3333, 0.3449], ["Ga", 0.3333, 0.6667, 0.3449], ["Ga", 0.3333, 0.1667, 0.3449], ["Ga", 0.5, 0.5, 0.3449], ["Ga", 0.6667, 0.8333, 0.3449], ["Ga", 0.5, 0.0, 0.3449], ["Ga", 0.6667, 0.3333, 0.3449], ["Ga", 0.8333, 0.6667, 0.3449], ["Ga", 0.8333, 0.1667, 0.3449], ["N", 0.1667, 0.6667, 0.3324], ["N", 0.3333, 1.0, 0.3324], ["N", 0.1667, 0.1667, 0.3324], ["N", 0.3333, 0.5, 0.3324], ["N", 0.5, 0.8333, 0.3324], ["N", 0.5, 0.3333, 0.3324], ["N", 0.6667, 0.6667, 0.3324], ["N", 0.8333, 1.0, 0.3324], ["N", 0.6667, 0.1667, 0.3324], ["N", 0.8333, 0.5, 0.3324], ["N", 0.0, 0.8333, 0.3324], ["N", 1.0, 0.3333, 0.3324], ["H", 0.3333, 1.0, 0.3125], ["H", 0.1667, 0.1667, 0.3125], ["H", 0.3333, 0.5, 0.3125], ["H", 0.5, 0.8333, 0.3125], ["H", 0.6667, 0.6667, 0.3125], ["H", 0.6667, 0.1667, 0.3125], ["H", 0.8333, 0.5, 0.3125], ["H", 0.0, 0.8333, 0.3125], ["H", 1.0, 0.3333, 0.3125], ["Ga", 0.0007, 0.4992, 0.9997], ["Ga", 0.1637, 0.8332, 0.0017], ["Ga", 0.9978, 0.9969, 0.0002], ["Ga", 0.1644, 0.3326, 0.9996], ["Ga", 0.3334, 0.6664, 0.0004], ["Ga", 0.3294, 0.1659, 0.0015], ["Ga", 0.4996, 0.5027, 0.9992], ["Ga", 0.6669, 0.8348, 0.0015], ["Ga", 0.4972, 0.9992, 0.0002], ["Ga", 0.6613, 0.33, 0.9998], ["Ga", 0.832, 0.6668, 0.0001], ["Ga", 0.8346, 0.1701, 0.001], ["N", 0.1662, 0.6659, 0.0121], ["N", 0.3316, 0.9994, 0.0131], ["N", 0.1629, 0.1656, 0.012], ["N", 0.3308, 0.4978, 0.0122], ["N", 0.4987, 0.8352, 0.0129], ["N", 0.498, 0.3357, 0.0123], ["N", 0.6669, 0.6669, 0.0127], ["N", 0.8338, 0.002, 0.0122], ["N", 0.665, 0.1659, 0.0123], ["N", 0.8307, 0.4971, 0.0109], ["N", 0.9966, 0.8317, 0.0138], ["N", 0.0008, 0.3348, 0.0134], ["Ga", 0.1667, 0.6662, 0.0507], ["Ga", 0.3334, 0.9998, 0.0511], ["Ga", 0.1659, 0.1667, 0.0506], ["Ga", 0.3331, 0.4994, 0.0505], ["Ga", 0.4997, 0.8338, 0.0509], ["Ga", 0.5002, 0.3344, 0.0506], ["Ga", 0.6668, 0.6663, 0.0508], ["Ga", 0.8337, 0.0003, 0.0507], ["Ga", 0.6664, 0.1665, 0.0507], ["Ga", 0.8332, 0.4996, 0.0502], ["Ga", 0.9993, 0.8331, 0.0512], ["Ga", 0.0006, 0.3338, 0.051], ["N", 0.0, 0.5, 0.0632], ["N", 0.1667, 0.8333, 0.0632], ["N", 0.0, 0.0, 0.0632], ["N", 0.1667, 0.3333, 0.0632], ["N", 0.3333, 0.6667, 0.0632], ["N", 0.3333, 0.1667, 0.0632], ["N", 0.5, 0.5, 0.0632], ["N", 0.6667, 0.8333, 0.0632], ["N", 0.5, 0.0, 0.0632], ["N", 0.6667, 0.3333, 0.0632], ["N", 0.8333, 0.6667, 0.0632], ["N", 0.8333, 0.1667, 0.0632], ["Ga", 0.0, 0.5, 0.1014], ["Ga", 0.1667, 0.8333, 0.1014], ["Ga", 0.0, 0.0, 0.1014], ["Ga", 0.1667, 0.3333, 0.1014], ["Ga", 0.3333, 0.6667, 0.1014], ["Ga", 0.3333, 0.1667, 0.1014], ["Ga", 0.5, 0.5, 0.1014], ["Ga", 0.6667, 0.8333, 0.1014], ["Ga", 0.5, 0.0, 0.1014], ["Ga", 0.6667, 0.3333, 0.1014], ["Ga", 0.8333, 0.6667, 0.1014], ["Ga", 0.8333, 0.1667, 0.1014], ["N", 0.1667, 0.6667, 0.1139], ["N", 0.3333, 1.0, 0.1139], ["N", 0.1667, 0.1667, 0.1139], ["N", 0.3333, 0.5, 0.1139], ["N", 0.5, 0.8333, 0.1139], ["N", 0.5, 0.3333, 0.1139], ["N", 0.6667, 0.6667, 0.1139], ["N", 0.8333, 1.0, 0.1139], ["N", 0.6667, 0.1667, 0.1139], ["N", 0.8333, 0.5, 0.1139], ["N", 0.0, 0.8333, 0.1139], ["N", 1.0, 0.3333, 0.1139], ["Ga", 0.1667, 0.6667, 0.1521], ["Ga", 0.3333, 1.0, 0.1521], ["Ga", 0.1667, 0.1667, 0.1521], ["Ga", 0.3333, 0.5, 0.1521], ["Ga", 0.5, 0.8333, 0.1521], ["Ga", 0.5, 0.3333, 0.1521], ["Ga", 0.6667, 0.6667, 0.1521], ["Ga", 0.8333, 1.0, 0.1521], ["Ga", 0.6667, 0.1667, 0.1521], ["Ga", 0.8333, 0.5, 0.1521], ["Ga", 0.0, 0.8333, 0.1521], ["Ga", 1.0, 0.3333, 0.1521], ["N", 0.0, 0.5, 0.1646], ["N", 0.1667, 0.8333, 0.1646], ["N", 0.0, 0.0, 0.1646], ["N", 0.1667, 0.3333, 0.1646], ["N", 0.3333, 0.6667, 0.1646], ["N", 0.3333, 0.1667, 0.1646], ["N", 0.5, 0.5, 0.1646], ["N", 0.6667, 0.8333, 0.1646], ["N", 0.5, 0.0, 0.1646], ["N", 0.6667, 0.3333, 0.1646], ["N", 0.8333, 0.6667, 0.1646], ["N", 0.8333, 0.1667, 0.1646], ["Ga", 0.0, 0.5, 0.2028], ["Ga", 0.1667, 0.8333, 0.2028], ["Ga", 0.0, 0.0, 0.2028], ["Ga", 0.1667, 0.3333, 0.2028], ["Ga", 0.3333, 0.6667, 0.2028], ["Ga", 0.3333, 0.1667, 0.2028], ["Ga", 0.5, 0.5, 0.2028], ["Ga", 0.6667, 0.8333, 0.2028], ["Ga", 0.5, 0.0, 0.2028], ["Ga", 0.6667, 0.3333, 0.2028], ["Ga", 0.8333, 0.6667, 0.2028], ["Ga", 0.8333, 0.1667, 0.2028], ["N", 0.1667, 0.6667, 0.2153], ["N", 0.3333, 1.0, 0.2153], ["N", 0.1667, 0.1667, 0.2153], ["N", 0.3333, 0.5, 0.2153], ["N", 0.5, 0.8333, 0.2153], ["N", 0.5, 0.3333, 0.2153], ["N", 0.6667, 0.6667, 0.2153], ["N", 0.8333, 1.0, 0.2153], ["N", 0.6667, 0.1667, 0.2153], ["N", 0.8333, 0.5, 0.2153], ["N", 0.0, 0.8333, 0.2153], ["N", 1.0, 0.3333, 0.2153], ["H", 0.3333, 1.0, 0.2352], ["H", 0.1667, 0.1667, 0.2352], ["H", 0.3333, 0.5, 0.2352], ["H", 0.5, 0.8333, 0.2352], ["H", 0.6667, 0.6667, 0.2352], ["H", 0.6667, 0.1667, 0.2352], ["H", 0.8333, 0.5, 0.2352], ["H", 0.0, 0.8333, 0.2352], ["H", 1.0, 0.3333, 0.2352], ["Si", 0.5101, 0.6836, 0.9542], ["Si", 0.19, 0.8981, 0.7429], ["O", 0.9787, 0.5041, 0.5824], ["O", 0.6647, 0.6775, 0.7273], ["Ba", 0.1513, 0.1294, 0.9241], ["O", 0.1811, 0.3555, 0.5814], ["O", 0.7554, 0.3106, 0.8226], ["O", 0.0025, 0.1556, 0.8437], ["Ba", 0.7217, 0.0217, 0.9283], ["Ba", 0.1612, 0.6277, 0.6239], ["Ba", 0.9127, 0.3077, 0.8691], ["O", 0.7945, 0.5577, 0.8856], ["Si", 0.8899, 0.4625, 0.8131], ["Ba", 0.8296, 0.9308, 0.7388], ["Ba", 0.6636, 0.2337, 0.7189], ["O", 0.2271, 0.668, 0.8841], ["O", 0.8203, 0.1607, 0.7432], ["O", 0.448, 0.1499, 0.9229], ["Si", 0.3345, 0.0119, 0.5944], ["O", 0.0591, 0.929, 0.7438], ["O", 0.6123, 0.2337, 0.6643], ["O", 0.8583, 0.6832, 0.9638], ["O", 0.5283, 0.6275, 0.863], ["O", 0.3994, 0.099, 0.8727], ["Ba", 0.5585, 0.744, 0.627], ["O", 0.009, 0.4761, 0.9636], ["O", 0.8328, 0.9167, 0.7868], ["O", 0.5185, 0.7078, 0.9232], ["Si", 0.999, 0.8254, 0.9537], ["O", 0.8577, 0.1977, 0.9651], ["O", 0.9956, 0.9659, 0.9642], ["O", 0.2295, 0.8481, 0.8281], ["Ba", 0.2628, 0.2106, 0.7369], ["O", 0.8319, 0.1407, 0.5824], ["O", 0.4887, 0.0236, 0.9635], ["O", 0.0595, 0.7288, 0.6576], ["O", 0.3387, 0.1513, 0.5824], ["O", 0.8779, 0.8736, 0.8511], ["Si", 0.8381, 0.5012, 0.5937], ["Ba", 0.1493, 0.6701, 0.6974], ["Si", 0.4768, 0.1601, 0.9544], ["Ba", 0.0923, 0.9788, 0.8018], ["Ba", 0.2182, 0.7049, 0.7916], ["O", 0.5992, 0.5698, 0.652], ["O", 0.3302, 0.6392, 0.5833], ["O", 0.9852, 0.3225, 0.9215], ["Si", 0.9735, 0.0278, 0.8632], ["O", 0.6681, 0.2415, 0.8913], ["O", 0.019, 0.8349, 0.9227], ["Si", 0.2886, 0.1504, 0.8621], ["Ba", 0.7187, 0.1952, 0.6234], ["O", 0.0234, 0.4876, 0.8315], ["O", 0.6472, 0.8264, 0.9656], ["Ba", 0.4114, 0.8255, 0.8529], ["O", 0.5037, 0.9697, 0.8994], ["O", 0.1945, 0.8648, 0.5844], ["O", 0.3184, 0.4911, 0.624], ["Ba", 0.6686, 0.7139, 0.8171], ["Si", 0.0019, 0.3321, 0.9527], ["Ba", 0.0419, 0.3896, 0.743], ["Ba", 0.5056, 0.216, 0.7921], ["O", 0.2864, 0.9805, 0.7683], ["O", 0.1265, 0.0297, 0.8698], ["O", 0.3908, 0.7625, 0.6642], ["O", 0.3145, 0.02, 0.6253], ["O", 0.3398, 0.1614, 0.9654], ["Si", 0.5113, 0.1177, 0.8958], ["Ba", 0.2797, 0.7914, 0.9279], ["O", 0.4655, 0.4964, 0.5833], ["O", 0.3207, 0.2857, 0.8793], ["O", 0.6921, 0.3625, 0.5836], ["O", 0.8192, 0.9916, 0.6246], ["Si", 0.832, 0.0012, 0.5933], ["Ba", 0.8411, 0.5968, 0.7515], ["O", 0.9301, 0.4534, 0.7825], ["O", 0.8874, 0.4755, 0.7139], ["O", 0.8568, 0.5901, 0.8173], ["Ba", 0.3891, 0.9872, 0.6698], ["O", 0.9707, 0.9977, 0.5828], ["Ba", 0.8107, 0.4697, 0.9284], ["O", 0.2789, 0.444, 0.7215], ["Ba", 0.7876, 0.5302, 0.6704], ["O", 0.8424, 0.4784, 0.6246], ["O", 0.275, 0.9516, 0.7152], ["O", 0.9123, 0.0441, 0.8914], ["Ba", 0.3332, 0.5151, 0.8941], ["O", 0.1372, 0.8263, 0.9661], ["Ba", 0.8852, 0.1615, 0.7948], ["Ba", 0.4735, 0.6052, 0.6912], ["O", 0.3658, 0.6787, 0.9647], ["O", 0.6914, 0.861, 0.5823], ["Ba", 0.4774, 0.3515, 0.624], ["O", 0.621, 0.2999, 0.9633], ["O", 0.5199, 0.4415, 0.8045], ["O", 0.5093, 0.5429, 0.9639], ["O", 0.3116, 0.1778, 0.8315], ["Ba", 0.7398, 0.7437, 0.894], ["Ba", 0.0138, 0.8682, 0.6225], ["Ba", 0.4747, 0.5374, 0.7607], ["O", 0.8421, 0.6464, 0.585], ["Ba", 0.0356, 0.7201, 0.8602], ["O", 0.1241, 0.728, 0.7451], ["Ba", 0.2788, 0.3992, 0.8196], ["Ba", 0.6117, 0.4132, 0.8527], ["O", 0.4776, 0.0106, 0.5857], ["Si", 0.3183, 0.4895, 0.5927], ["O", 0.4106, 0.6558, 0.8004], ["O", 0.1354, 0.3182, 0.9631], ["O", 0.1468, 0.2545, 0.7782], ["O", 0.5291, 0.3189, 0.7469]]}, "structure_after_r2scan": {"lattice_angstrom": [[9.567, 5.524, 0.0], [-9.567, 5.524, 0.0], [0.0, 0.0, 51.235]], "sites_fractional": [["Ga", 0.0001, 0.4986, 0.5469], ["Ga", 0.1678, 0.8334, 0.5478], ["Ga", 0.999, 0.9987, 0.5473], ["Ga", 0.1652, 0.3311, 0.5463], ["Ga", 0.3329, 0.6631, 0.548], ["Ga", 0.3332, 0.166, 0.5468], ["Ga", 0.4974, 0.4981, 0.5478], ["Ga", 0.6679, 0.8335, 0.5469], ["Ga", 0.4982, 0.9996, 0.549], ["Ga", 0.6678, 0.3337, 0.5478], ["Ga", 0.834, 0.6642, 0.5488], ["Ga", 0.834, 0.1639, 0.5472], ["N", 0.168, 0.6667, 0.5357], ["N", 0.3338, 0.9987, 0.5345], ["N", 0.1657, 0.164, 0.5349], ["N", 0.3335, 0.4994, 0.5339], ["N", 0.4988, 0.833, 0.5362], ["N", 0.5012, 0.3335, 0.5355], ["N", 0.6671, 0.6644, 0.5361], ["N", 0.8338, 0.9988, 0.5337], ["N", 0.6658, 0.165, 0.5362], ["N", 0.8331, 0.4996, 0.5345], ["N", 0.9995, 0.831, 0.5359], ["N", 0.9983, 0.3316, 0.5349], ["Ga", 0.1672, 0.6669, 0.4973], ["Ga", 0.3337, 0.9997, 0.4969], ["Ga", 0.1664, 0.1662, 0.4969], ["Ga", 0.3336, 0.5003, 0.4966], ["Ga", 0.4996, 0.8336, 0.4976], ["Ga", 0.5004, 0.3337, 0.4972], ["Ga", 0.667, 0.6662, 0.4975], ["Ga", 0.8336, 0.0001, 0.4965], ["Ga", 0.6662, 0.1662, 0.4975], ["Ga", 0.8332, 0.5002, 0.4969], ["Ga", 0.9998, 0.8328, 0.4974], ["Ga", 0.9996, 0.3331, 0.4969], ["N", 0.0, 0.5, 0.4844], ["N", 0.1667, 0.8333, 0.4844], ["N", 0.0, 0.0, 0.4844], ["N", 0.1667, 0.3333, 0.4844], ["N", 0.3333, 0.6667, 0.4844], ["N", 0.3333, 0.1667, 0.4844], ["N", 0.5, 0.5, 0.4844], ["N", 0.6667, 0.8333, 0.4844], ["N", 0.5, 0.0, 0.4844], ["N", 0.6667, 0.3333, 0.4844], ["N", 0.8333, 0.6667, 0.4844], ["N", 0.8333, 0.1667, 0.4844], ["Ga", 0.0, 0.5, 0.4462], ["Ga", 0.1667, 0.8333, 0.4462], ["Ga", 0.0, 0.0, 0.4462], ["Ga", 0.1667, 0.3333, 0.4462], ["Ga", 0.3333, 0.6667, 0.4462], ["Ga", 0.3333, 0.1667, 0.4462], ["Ga", 0.5, 0.5, 0.4462], ["Ga", 0.6667, 0.8333, 0.4462], ["Ga", 0.5, 0.0, 0.4462], ["Ga", 0.6667, 0.3333, 0.4462], ["Ga", 0.8333, 0.6667, 0.4462], ["Ga", 0.8333, 0.1667, 0.4462], ["N", 0.1667, 0.6667, 0.4337], ["N", 0.3333, 1.0, 0.4337], ["N", 0.1667, 0.1667, 0.4337], ["N", 0.3333, 0.5, 0.4337], ["N", 0.5, 0.8333, 0.4337], ["N", 0.5, 0.3333, 0.4337], ["N", 0.6667, 0.6667, 0.4337], ["N", 0.8333, 1.0, 0.4337], ["N", 0.6667, 0.1667, 0.4337], ["N", 0.8333, 0.5, 0.4337], ["N", 0.0, 0.8333, 0.4337], ["N", 1.0, 0.3333, 0.4337], ["Ga", 0.1667, 0.6667, 0.3956], ["Ga", 0.3333, 1.0, 0.3956], ["Ga", 0.1667, 0.1667, 0.3956], ["Ga", 0.3333, 0.5, 0.3956], ["Ga", 0.5, 0.8333, 0.3956], ["Ga", 0.5, 0.3333, 0.3956], ["Ga", 0.6667, 0.6667, 0.3956], ["Ga", 0.8333, 1.0, 0.3956], ["Ga", 0.6667, 0.1667, 0.3956], ["Ga", 0.8333, 0.5, 0.3956], ["Ga", 0.0, 0.8333, 0.3956], ["Ga", 1.0, 0.3333, 0.3956], ["N", 0.0, 0.5, 0.3831], ["N", 0.1667, 0.8333, 0.3831], ["N", 0.0, 0.0, 0.3831], ["N", 0.1667, 0.3333, 0.3831], ["N", 0.3333, 0.6667, 0.3831], ["N", 0.3333, 0.1667, 0.3831], ["N", 0.5, 0.5, 0.3831], ["N", 0.6667, 0.8333, 0.3831], ["N", 0.5, 0.0, 0.3831], ["N", 0.6667, 0.3333, 0.3831], ["N", 0.8333, 0.6667, 0.3831], ["N", 0.8333, 0.1667, 0.3831], ["Ga", 0.0, 0.5, 0.3449], ["Ga", 0.1667, 0.8333, 0.3449], ["Ga", 0.0, 0.0, 0.3449], ["Ga", 0.1667, 0.3333, 0.3449], ["Ga", 0.3333, 0.6667, 0.3449], ["Ga", 0.3333, 0.1667, 0.3449], ["Ga", 0.5, 0.5, 0.3449], ["Ga", 0.6667, 0.8333, 0.3449], ["Ga", 0.5, 0.0, 0.3449], ["Ga", 0.6667, 0.3333, 0.3449], ["Ga", 0.8333, 0.6667, 0.3449], ["Ga", 0.8333, 0.1667, 0.3449], ["N", 0.1667, 0.6667, 0.3324], ["N", 0.3333, 1.0, 0.3324], ["N", 0.1667, 0.1667, 0.3324], ["N", 0.3333, 0.5, 0.3324], ["N", 0.5, 0.8333, 0.3324], ["N", 0.5, 0.3333, 0.3324], ["N", 0.6667, 0.6667, 0.3324], ["N", 0.8333, 1.0, 0.3324], ["N", 0.6667, 0.1667, 0.3324], ["N", 0.8333, 0.5, 0.3324], ["N", 0.0, 0.8333, 0.3324], ["N", 1.0, 0.3333, 0.3324], ["H", 0.3333, 1.0, 0.3125], ["H", 0.1667, 0.1667, 0.3125], ["H", 0.3333, 0.5, 0.3125], ["H", 0.5, 0.8333, 0.3125], ["H", 0.6667, 0.6667, 0.3125], ["H", 0.6667, 0.1667, 0.3125], ["H", 0.8333, 0.5, 0.3125], ["H", 0.0, 0.8333, 0.3125], ["H", 1.0, 0.3333, 0.3125], ["Ga", 0.0022, 0.4978, 0.9997], ["Ga", 0.1652, 0.8324, 0.0015], ["Ga", 0.9985, 0.9951, 0.9998], ["Ga", 0.1655, 0.3312, 0.9998], ["Ga", 0.3341, 0.6653, 0.0002], ["Ga", 0.3301, 0.1646, 0.0013], ["Ga", 0.5004, 0.5019, 0.9991], ["Ga", 0.6674, 0.8334, 0.0011], ["Ga", 0.4978, 0.9973, 0.0002], ["Ga", 0.6609, 0.3278, 0.9996], ["Ga", 0.8333, 0.6658, 0.9997], ["Ga", 0.8352, 0.1688, 0.001], ["N", 0.1673, 0.665, 0.0122], ["N", 0.3326, 0.9985, 0.0133], ["N", 0.1635, 0.1639, 0.0122], ["N", 0.3319, 0.4972, 0.0123], ["N", 0.4996, 0.8337, 0.013], ["N", 0.4986, 0.3349, 0.0123], ["N", 0.6683, 0.6661, 0.0127], ["N", 0.8345, 0.0006, 0.0121], ["N", 0.6656, 0.1647, 0.0124], ["N", 0.8313, 0.4955, 0.0108], ["N", 0.9977, 0.8305, 0.0138], ["N", 0.0015, 0.3334, 0.0136], ["Ga", 0.1669, 0.6662, 0.0505], ["Ga", 0.3334, 0.9997, 0.051], ["Ga", 0.1659, 0.1664, 0.0505], ["Ga", 0.3331, 0.4993, 0.0504], ["Ga", 0.4998, 0.8337, 0.0508], ["Ga", 0.5001, 0.3344, 0.0505], ["Ga", 0.6671, 0.6663, 0.0506], ["Ga", 0.8338, 0.0001, 0.0505], ["Ga", 0.6664, 0.1664, 0.0506], ["Ga", 0.8331, 0.4994, 0.05], ["Ga", 0.9994, 0.833, 0.0511], ["Ga", 0.0007, 0.3337, 0.051], ["N", 0.0, 0.5, 0.0632], ["N", 0.1667, 0.8333, 0.0632], ["N", 0.0, 0.0, 0.0632], ["N", 0.1667, 0.3333, 0.0632], ["N", 0.3333, 0.6667, 0.0632], ["N", 0.3333, 0.1667, 0.0632], ["N", 0.5, 0.5, 0.0632], ["N", 0.6667, 0.8333, 0.0632], ["N", 0.5, 0.0, 0.0632], ["N", 0.6667, 0.3333, 0.0632], ["N", 0.8333, 0.6667, 0.0632], ["N", 0.8333, 0.1667, 0.0632], ["Ga", 0.0, 0.5, 0.1014], ["Ga", 0.1667, 0.8333, 0.1014], ["Ga", 0.0, 0.0, 0.1014], ["Ga", 0.1667, 0.3333, 0.1014], ["Ga", 0.3333, 0.6667, 0.1014], ["Ga", 0.3333, 0.1667, 0.1014], ["Ga", 0.5, 0.5, 0.1014], ["Ga", 0.6667, 0.8333, 0.1014], ["Ga", 0.5, 0.0, 0.1014], ["Ga", 0.6667, 0.3333, 0.1014], ["Ga", 0.8333, 0.6667, 0.1014], ["Ga", 0.8333, 0.1667, 0.1014], ["N", 0.1667, 0.6667, 0.1139], ["N", 0.3333, 1.0, 0.1139], ["N", 0.1667, 0.1667, 0.1139], ["N", 0.3333, 0.5, 0.1139], ["N", 0.5, 0.8333, 0.1139], ["N", 0.5, 0.3333, 0.1139], ["N", 0.6667, 0.6667, 0.1139], ["N", 0.8333, 1.0, 0.1139], ["N", 0.6667, 0.1667, 0.1139], ["N", 0.8333, 0.5, 0.1139], ["N", 0.0, 0.8333, 0.1139], ["N", 1.0, 0.3333, 0.1139], ["Ga", 0.1667, 0.6667, 0.1521], ["Ga", 0.3333, 1.0, 0.1521], ["Ga", 0.1667, 0.1667, 0.1521], ["Ga", 0.3333, 0.5, 0.1521], ["Ga", 0.5, 0.8333, 0.1521], ["Ga", 0.5, 0.3333, 0.1521], ["Ga", 0.6667, 0.6667, 0.1521], ["Ga", 0.8333, 1.0, 0.1521], ["Ga", 0.6667, 0.1667, 0.1521], ["Ga", 0.8333, 0.5, 0.1521], ["Ga", 0.0, 0.8333, 0.1521], ["Ga", 1.0, 0.3333, 0.1521], ["N", 0.0, 0.5, 0.1646], ["N", 0.1667, 0.8333, 0.1646], ["N", 0.0, 0.0, 0.1646], ["N", 0.1667, 0.3333, 0.1646], ["N", 0.3333, 0.6667, 0.1646], ["N", 0.3333, 0.1667, 0.1646], ["N", 0.5, 0.5, 0.1646], ["N", 0.6667, 0.8333, 0.1646], ["N", 0.5, 0.0, 0.1646], ["N", 0.6667, 0.3333, 0.1646], ["N", 0.8333, 0.6667, 0.1646], ["N", 0.8333, 0.1667, 0.1646], ["Ga", 0.0, 0.5, 0.2028], ["Ga", 0.1667, 0.8333, 0.2028], ["Ga", 0.0, 0.0, 0.2028], ["Ga", 0.1667, 0.3333, 0.2028], ["Ga", 0.3333, 0.6667, 0.2028], ["Ga", 0.3333, 0.1667, 0.2028], ["Ga", 0.5, 0.5, 0.2028], ["Ga", 0.6667, 0.8333, 0.2028], ["Ga", 0.5, 0.0, 0.2028], ["Ga", 0.6667, 0.3333, 0.2028], ["Ga", 0.8333, 0.6667, 0.2028], ["Ga", 0.8333, 0.1667, 0.2028], ["N", 0.1667, 0.6667, 0.2153], ["N", 0.3333, 1.0, 0.2153], ["N", 0.1667, 0.1667, 0.2153], ["N", 0.3333, 0.5, 0.2153], ["N", 0.5, 0.8333, 0.2153], ["N", 0.5, 0.3333, 0.2153], ["N", 0.6667, 0.6667, 0.2153], ["N", 0.8333, 1.0, 0.2153], ["N", 0.6667, 0.1667, 0.2153], ["N", 0.8333, 0.5, 0.2153], ["N", 0.0, 0.8333, 0.2153], ["N", 1.0, 0.3333, 0.2153], ["H", 0.3333, 1.0, 0.2352], ["H", 0.1667, 0.1667, 0.2352], ["H", 0.3333, 0.5, 0.2352], ["H", 0.5, 0.8333, 0.2352], ["H", 0.6667, 0.6667, 0.2352], ["H", 0.6667, 0.1667, 0.2352], ["H", 0.8333, 0.5, 0.2352], ["H", 0.0, 0.8333, 0.2352], ["H", 1.0, 0.3333, 0.2352], ["Si", 0.5096, 0.6806, 0.9539], ["Si", 0.206, 0.9247, 0.7425], ["O", 0.9814, 0.5011, 0.5825], ["O", 0.6552, 0.6721, 0.7272], ["Ba", 0.1546, 0.1296, 0.9241], ["O", 0.1805, 0.3472, 0.5815], ["O", 0.7499, 0.2762, 0.8257], ["O", 0.0032, 0.1398, 0.8435], ["Ba", 0.7252, 0.0191, 0.9275], ["Ba", 0.1699, 0.6239, 0.6274], ["Ba", 0.9162, 0.292, 0.8692], ["O", 0.7997, 0.5492, 0.8881], ["Si", 0.8715, 0.4323, 0.8152], ["Ba", 0.8574, 0.9209, 0.7371], ["Ba", 0.6481, 0.1849, 0.7183], ["O", 0.2297, 0.667, 0.8825], ["O", 0.8103, 0.124, 0.7443], ["O", 0.4461, 0.1394, 0.923], ["Si", 0.3293, 0.0071, 0.5943], ["O", 0.1185, 0.0027, 0.7343], ["O", 0.5998, 0.223, 0.6623], ["O", 0.8615, 0.6799, 0.9636], ["O", 0.5502, 0.6012, 0.8639], ["O", 0.4092, 0.1005, 0.8727], ["Ba", 0.5631, 0.7311, 0.6267], ["O", 0.014, 0.473, 0.9639], ["O", 0.8349, 0.8874, 0.786], ["O", 0.5182, 0.7036, 0.923], ["Si", 0.0024, 0.8224, 0.9535], ["O", 0.8593, 0.195, 0.9652], ["O", 0.9961, 0.9615, 0.9641], ["O", 0.2065, 0.8377, 0.8259], ["Ba", 0.3019, 0.2578, 0.7446], ["O", 0.833, 0.1346, 0.5828], ["O", 0.4876, 0.0181, 0.9639], ["O", 0.0745, 0.7333, 0.6602], ["O", 0.3374, 0.1481, 0.5822], ["O", 0.8841, 0.8605, 0.8524], ["Si", 0.8413, 0.4962, 0.5944], ["Ba", 0.1344, 0.6617, 0.7039], ["Si", 0.475, 0.1532, 0.9545], ["Ba", 0.1001, 0.9835, 0.8035], ["Ba", 0.1781, 0.6834, 0.791], ["O", 0.5971, 0.5554, 0.6533], ["O", 0.3282, 0.6306, 0.5839], ["O", 0.9877, 0.3172, 0.9219], ["Si", 0.9787, 0.017, 0.8637], ["O", 0.6728, 0.231, 0.8937], ["O", 0.023, 0.8324, 0.9226], ["Si", 0.2943, 0.1508, 0.8635], ["Ba", 0.7071, 0.1808, 0.623], ["O", 0.0143, 0.4777, 0.8322], ["O", 0.6471, 0.8234, 0.9654], ["Ba", 0.4032, 0.8292, 0.8481], ["O", 0.5034, 0.9591, 0.8993], ["O", 0.1909, 0.8611, 0.584], ["O", 0.3159, 0.4785, 0.6246], ["Ba", 0.6792, 0.6942, 0.8185], ["Si", 0.0052, 0.328, 0.953], ["Ba", 0.0209, 0.3611, 0.7446], ["Ba", 0.5171, 0.2275, 0.7926], ["O", 0.2918, 0.0042, 0.7693], ["O", 0.1338, 0.0232, 0.8698], ["O", 0.3938, 0.7552, 0.6602], ["O", 0.3077, 0.0151, 0.6251], ["O", 0.3393, 0.157, 0.9655], ["Si", 0.5136, 0.1082, 0.8964], ["Ba", 0.2789, 0.7843, 0.9264], ["O", 0.4646, 0.4895, 0.5836], ["O", 0.3198, 0.277, 0.8827], ["O", 0.6954, 0.3577, 0.584], ["O", 0.8201, 0.9833, 0.625], ["Si", 0.8334, 0.995, 0.5938], ["Ba", 0.7853, 0.5458, 0.7515], ["O", 0.9043, 0.4267, 0.7841], ["O", 0.8812, 0.4524, 0.7149], ["O", 0.8183, 0.5449, 0.8207], ["Ba", 0.3703, 0.9657, 0.6698], ["O", 0.9709, 0.99, 0.5831], ["Ba", 0.8143, 0.4569, 0.9293], ["O", 0.2821, 0.4824, 0.727], ["Ba", 0.7779, 0.5029, 0.6718], ["O", 0.8483, 0.4765, 0.6252], ["O", 0.31, 0.9291, 0.719], ["O", 0.9188, 0.0377, 0.8917], ["Ba", 0.3442, 0.5191, 0.8914], ["O", 0.1405, 0.8242, 0.9661], ["Ba", 0.8638, 0.1276, 0.7953], ["Ba", 0.4698, 0.6046, 0.6912], ["O", 0.366, 0.6763, 0.9646], ["O", 0.6922, 0.8565, 0.5823], ["Ba", 0.4679, 0.3362, 0.626], ["O", 0.6189, 0.2939, 0.9635], ["O", 0.4962, 0.4469, 0.7943], ["O", 0.5096, 0.5404, 0.9639], ["O", 0.3247, 0.1912, 0.8333], ["Ba", 0.7481, 0.7379, 0.8963], ["Ba", 0.0081, 0.8518, 0.6238], ["Ba", 0.473, 0.6145, 0.7627], ["O", 0.8423, 0.6402, 0.5852], ["Ba", 0.0297, 0.7046, 0.861], ["O", 0.0924, 0.7575, 0.7481], ["Ba", 0.2735, 0.3981, 0.8189], ["Ba", 0.615, 0.3995, 0.8572], ["O", 0.4732, 0.0063, 0.5855], ["Si", 0.3164, 0.4806, 0.5933], ["O", 0.3956, 0.6775, 0.8073], ["O", 0.1375, 0.3139, 0.9637], ["O", 0.1267, 0.2484, 0.7812], ["O", 0.564, 0.305, 0.746]]}, "definitions": "The barrier for holes is the channel's valence edge less the insulator's, and that for electrons is the insulator's conduction edge less the channel's. By our own rule, the glass's valence edge passes over one filled level for every 20 anions, which in oxides usually puts it 0.2 to 0.7 eV under the highest, and with nitrogen can put it further. Its conduction edge passes over up to as many empty levels that are spread over fewer than ten atoms.", "run_times": ["r²SCAN and HSE06 on the channel's crystal (4 atoms): 11 s on 16 vCPUs (Intel Xeon).", "melt, quench and vibrations of the glass with PET-MAD, 6 runs (99 atoms): 3,023 to 3,166 s each on 4 vCPUs (AMD EPYC).", "r²SCAN relaxation of the glass in the DFT code, 6 runs (99 atoms): 298 to 809 s each on 16 vCPUs (AMD EPYC, Intel Xeon).", "levels of the glass in the DFT code, once with HSE06 and twice with dielectric-dependent PBE0, 6 runs (99 atoms): 233 to 550 s each on 16 vCPUs (AMD EPYC, Intel Xeon).", "melt and quench of the insulator on the channel with PET-MAD, 10 runs (278 atoms): 773 to 8,882 s each on 16 vCPUs (AMD EPYC, Intel Xeon).", "r²SCAN relaxation of the stack in the DFT code, 10 runs (368 atoms): 432 to 838 s each on 16 vCPUs (AMD EPYC)."]}